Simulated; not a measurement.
{"formula": "K2AmTe3O12", "space_group": "R-3m", "property": "relaxed structure and formation energy", "method": {"name": "r²SCAN", "program": "dft", "known_error": "On compounds of Pa to Cm in our tests, with or without rVV10, it missed over 50 measured formation enthalpies by 0.07 to 0.08 eV per atom and 147 volumes by 2.2% on average."}, "notes": ["DFT took every step of the relaxation. No distortion of lower symmetry was looked for, except any that an order of spins or orbitals brings, so the crystal may be unstable against one.", "The values with spin–orbit coupling rest on a further run, with no atom moved and the spins started along c. All the others leave it out. With Pa to Cm we haven't tested the coupling's effect on the formation energy against measurement, and it can differ much between functionals and between programs.", "The hull is built from a list of measured and predicted phases of these elements, in the same method. Most of those were relaxed by a learned potential and then loosely by DFT, which in a few left the potential's cell as it was.", "In our tests the cohesive energies of Th to Cm missed by up to 1 eV per atom.", "The density takes Am's mass number as 243.", "A label such as O1 counts that element's sites, in the structure's order.", "Our list of phases has no other structure of this formula, so none was compared.", "Nearly all the compounds of Am from which the hull is built are copies of like elements' compounds, so a missing competing phase is likelier than usual.", "A partly filled 5f shell has several states in r²SCAN, and a calculation can end in one that is up to 0.1 eV per atom above the lowest, with another gap and another ranking of the magnetic orders. In our tests against measurement, r²SCAN bound trivalent americium too weakly, by about 0.8 eV for each Am atom, and tetravalent by 0.4. So it can make americium divalent where it really isn't.", "The moments on americium are the spins alone, without the orbital moment, which opposes the spin and is usually as large or larger. The real moments on americium, and their order, may be quite different, or they may vanish.", "Americium has no stable isotope, so this crystal is radioactive.", "Its gap is called direct or indirect in the zone of the magnetic cell, which is twice as large as the crystal's primitive cell and folds its bands. r²SCAN puts the filled 5f levels of americium too high and the empty ones too low, so the real gap may be much wider than r²SCAN's, as it was by 1.5 to 2 eV in our tests of three dioxides.", "With spin–orbit coupling a gap in r²SCAN is usually too narrow, so it needn't be nearer the real one than the gap without.", "r²SCAN can choose the wrong magnetic order, or give one to a crystal that really has none."], "caution": "Some of these results are doubtful; see the notes after them.", "values": {"formation_energy_eV_per_atom": -1.6, "energy_above_hull_meV_per_atom": 0, "cohesive_energy_eV_per_atom": 4.09, "band_gap_eV": 1.24, "gap_is_direct": true, "least_direct_gap_eV": 1.24, "density_g_per_cm3": 5.14, "volume_Å3_per_atom": 16.08, "magnetic_order": "antiferromagnetic", "kind_of_order_is_decided_in_this_method": true, "net_moment_μB_per_formula_unit": 0.0, "formation_energy_with_spin_orbit_eV_per_atom": -1.607, "band_gap_with_spin_orbit_eV": 0.68, "dimensions_of_bonding": 3, "is_polar": false, "nearest_neighbours_Å": {"Te–O": 1.88, "Am–O": 2.19, "K–O": 3.02}, "neighbours": {"K": "9 O (3 at 3.02, 3 at 3.45 and 3 at 3.52 Å) [6 more O at 3.64 Å]", "Am": "6 O at 2.19 Å [AmO₆ octahedron, angles 86 to 94°]", "Te": "6 O (2 at 1.88 and 4 at 1.95 Å) [TeO₆ octahedron, angles 84 to 96°]", "O1": "2 Te at 1.95 Å (137° apart) and 2 K at 3.02 and 3.45 Å", "O2": "1 Te at 1.88 Å, 1 Am at 2.19 Å and 1 K at 3.52 Å"}, "lowest_mixture_of_other_formulas": [{"formula": "KTe2O6", "space_group": "C2/m", "share_of_atoms": 0.5, "formation_energy_eV_per_atom": -1.263, "structure_is_from": "the Materials Project"}, {"formula": "K2Te2O7", "space_group": "Imma", "share_of_atoms": 0.306, "formation_energy_eV_per_atom": -1.363, "structure_is_by_analogy": true}, {"formula": "AmO2", "space_group": "Fm-3m", "share_of_atoms": 0.167, "formation_energy_eV_per_atom": -3.092}, {"formula": "O2", "space_group": "C2/m", "share_of_atoms": 0.028, "formation_energy_eV_per_atom": -0.028, "structure_is_from": "the Materials Project"}], "energy_above_that_mixture_meV_per_atom": -36}, "structure": {"cell": {"a": 7.244, "c": 19.11}, "sites": [["K", "6c", 0, 0, 0.395], ["Am", "3a", 0, 0, 0], ["Te", "9d", 0.5, 0, 0.5], ["O", "18h", 0.1327, 0.8673, 0.1848], ["O", "18h", 0.1375, 0.8625, 0.9297]], "relaxed_in": "r²SCAN", "before_relaxation": {"source": "a guess, made by putting other elements into another crystal's structure, with its cell estimated from like compounds, by learned potentials and a fit to DFT's volumes", "space_group": "R-3m", "cell": {"a": 7.247, "c": 19.136}, "sites": [["K", "6c", 0, 0, 0.3997], ["Am", "3a", 0, 0, 0], ["Te", "9d", 0.5, 0, 0.5], ["O", "18h", 0.1328, 0.8672, 0.183], ["O", "18h", 0.1398, 0.8602, 0.9294]]}}, "notes_on_the_results": {"notes": ["Through its 6 O, Am shares corners with 6 Te. Through its 6 O, Te shares corners with 2 Am and 4 Te (Te–O–Te 137°). That count leaves out K.", "The formation energy is relative to bcc K, distorted double hcp Am (antiferromagnetic in r²SCAN, unlike the real metal), trigonal Te and O₂ molecules.", "The relaxed crystal is itself among the listed phases, one built by analogy with a form of K₂CeTe₃O₁₂.", "Its band edges weren't searched for again with spin–orbit coupling, so its gap with that may be too wide."]}, "run_times": {"relaxation_and_ground_state": ["r²SCAN single point, 3 runs (18 atoms, spin-polarised): from 23 s (50 k-points, light settings) to 96 s (50 k-points) on 4 vCPUs (Intel Xeon), summing to 2.7 min.", "r²SCAN single point, 6 runs (spin-polarised): from 13 s (36 atoms, 25 k-points, light settings) to 2.5 min (36 atoms, 100 k-points) on 16 vCPUs (Intel Xeon), summing to 4.8 min.", "r²SCAN relaxation (18 atoms, 50 k-points, spin-polarised, 5 steps): 46 s on 16 vCPUs (Intel Xeon).", "r²SCAN single point with band energies, 4 runs (36 atoms, spin-polarised): from 59 s (12 k-points, bands at 13 k-points) to 4.9 min (100 k-points, bands at 26 k-points) on 16 vCPUs (Intel Xeon), summing to 14 min.", "r²SCAN+SOC single point with band energies (36 atoms, 12 k-points, bands at 13 k-points): 13 min on 16 vCPUs (Intel Xeon).", "Together these used 8.7 vCPU-hours."]}}